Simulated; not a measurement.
{"formula": "Ba3Ag2PuO9", "space_group": "P-3m1", "property": "altermagnetism and spin splitting", "method": {"name": "r²SCAN", "program": "dft", "known_error": "Its classing of a given order agreed with a second analysis for all 137 antiferromagnets in our tests, so it is as sure as the calculated order and structure."}, "notes": ["These values belong to the calculated collinear order, which may well not be the real one, and another order would have others.", "The values leave out spin–orbit coupling.", "The remaining notes are on the crystal's structure and ground state.", "A partly filled 5f shell has several states in r²SCAN, and a calculation can end in one that is up to 0.1 eV per atom above the lowest, with another gap and another ranking of the magnetic orders.", "The moments on plutonium are the spins alone, without the orbital moment, which opposes the spin and is usually as large or larger. The real moments on plutonium, and their order, may be quite different, or they may vanish.", "r²SCAN puts the filled 5f levels of plutonium too high and the empty ones too low, which can close a gap.", "Without a U, r²SCAN can turn an insulating oxide or halide with moments into a metal.", "r²SCAN can give a metal moments that are too large, or that the real one lacks, and can choose the wrong order."], "values": {"is_altermagnet": false, "largest_spin_moment_within_a_sphere_μB": 1.25}, "structure": {"cell": {"a": 5.952, "c": 7.408}, "sites": [["Ag", "2d", "1/3", "2/3", 0.1642], ["Ba", "1a", 0, 0, 0], ["Ba", "2d", "1/3", "2/3", 0.7011], ["Pu", "1b", 0, 0, 0.5], ["O", "3e", 0.5, 0, 0], ["O", "6i", 0.158, 0.842, 0.3434]], "relaxed_in": "r²SCAN", "starting_structure": "a calculated one from the Alexandria database"}, "ground_state": {"method": "r²SCAN", "program": "dft", "energy_above_hull_meV_per_atom": 27, "magnetic_order": "antiferromagnetic"}, "notes_on_the_results": {"notes": ["In the calculated order, spins are opposed in 2/3 of the Pu–Pu pairs at 5.95 Å and in none at 7.41 Å. The real crystal's pattern can be another.", "It isn't an altermagnet, since a translation takes one spin's atoms to the other's, which makes the two spins' bands the same at every k-point. None of the orders that were searched is one."]}}